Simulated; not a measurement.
{"formula": "FeIn(AsO4)2", "space_group": "I-4m2", "property": "band gap and magnetic moments under pressure", "method": {"name": "r²SCAN+U (U = 2.5 eV on Fe), from cells of slightly less and more volume with the shape and atoms relaxed, at 0 K", "program": "dft", "known_error": "In our tests of r²SCAN on nine mostly stiff crystals without moments, the gap's dE/d ln V was on average 1.0 eV from the measured one and its dE/dP 7 meV per GPa, though a soft crystal's error per GPa can be many times that, and those tests say nothing of a magnet's slopes."}, "notes": ["The remaining notes are on the crystal's structure and ground state.", "In our tests on oxides, the gap in r²SCAN with a U missed measured ones by 0.5 eV on average, and was about as often too wide as too narrow.", "r²SCAN+U can choose the wrong magnetic order, or give one to a crystal that really has none."], "structure": {"cell": {"a": 6.682, "c": 6.151}, "sites": [["Fe", "2a", 0, 0, 0], ["In", "2c", 0, 0.5, 0.25], ["As", "2b", 0, 0, 0.5], ["As", "2d", 0, 0.5, 0.75], ["O", "8i", 0.1832, 0, 0.6878], ["O", "8i", 0.3087, 0, 0.0694]], "relaxed_in": "r²SCAN+U (U = 2.5 eV on Fe)", "starting_structure": "a calculated one from the Alexandria database"}, "values": {"gap_slope_with_pressure_meV_per_GPa": 30.5, "gap_slope_with_log_volume_eV": -4.73, "least_direct_gap_slope_with_log_volume_eV": -4.72, "log_moment_slope_with_log_volume": 0.04, "hydrostatic_bulk_modulus_GPa": 155}, "ground_state": {"method": "r²SCAN+U", "program": "dft", "energy_above_hull_meV_per_atom": 75, "band_gap_eV": 2.7, "magnetic_order": "antiferromagnetic"}, "notes_on_the_results": {"notes": ["With 2% less and more volume (steps of 0.02 in ln V), and the shape and atoms relaxed, in the same magnetic order, the pressure changes by +3.30 and −2.89 GPa, which is a bulk modulus of 155 GPa. Each 1% of volume changes a by 0.45% and c by 0.10%.", "The r²SCAN+U gap changes by +97 meV when squeezed and by −92 meV when stretched, so dE/d ln V is −4.73 eV and dE/dP is 30.5 meV per GPa.", "The least direct gap changes by +97 meV when squeezed and by −92 meV when stretched, so its dE/d ln V is −4.72 eV and its dE/dP is 30.5 meV per GPa.", "The integral of the spin density's size, which is 0.41 μB per atom, changes by −0.08% when squeezed and by +0.08% when stretched, so d ln m/d ln V is 0.04."]}, "run_times": {"this_property": ["r²SCAN+U relaxation in a fixed cell, 6 runs (24 atoms, 144 k-points, spin-polarised): from 27 s to 38 s (both of those: 3 steps) on 16 vCPUs, summing to 3.3 min.", "r²SCAN+U single point with band energies, 3 runs (24 atoms, 144 k-points, spin-polarised): from 30 s to 39 s (both of those: bands at 54 k-points) on 16 vCPUs, summing to 1.8 min.", "Together these used 81 vCPU-minutes."]}}